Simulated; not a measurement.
{"material": "amorphous SiO₂/largely crystalline HfO₂ with an oxide layer of 75% Tm and 25% In", "family": "dipole layers between amorphous silica and largely crystalline hafnia", "design": {"dopant": "Tm", "codopant": "In", "share": 25}, "added_cations_1e14_per_cm2": {"In": 1.81, "Tm": 5.44}, "method": "Learned potentials made this structure. NEP89 quenched the two films, and PET-MAD relaxed them, and then, with every mass set to 25 u, melted the middle of the stack at 5000 K, held it at 3200 K for 4.5 ps, cooled it to 1400 K in 9 ps and then to 100 K, and relaxed it. r²SCAN in our DFT code at 500 eV (PAW, Γ point, dipole correction) then relaxed it for up to 12 steps, towards 0.12 eV/Å. Atoms tagged 0 stayed where the potentials put them, and those tagged 2 moved as one body. The undoped stacks' and crystalline oxides' values were calculated beforehand in our DFT code, with the same PAW files. A threshold shift is the vacuum step of a blank, which is the same stack with a layer of HfO₂, less this stack's. The learned potential is poor for open 4f shells, so it melted Lu in place of Tm, and only the DFT relaxation tells the two apart. There Tm is trivalent, with its 4f electrons held in the core, so their levels are left out of the gap.", "check_against_measurements": "This method missed its check: for six elements, differences between mean shifts were 0.32 V off, where 0.25 was allowed and predicting no change gives 0.44. That supports a large change's direction, and not its size. The other quantities are unchecked. No measured shift was compared for In. No measured shift was compared for Tm.", "limits": "There is no silicon channel, gate metal or fixed charge, and the layer was put at the interface by hand. The potentials have no explicit long-range electrostatics. PET-MAD's energies favour large dipoles more than r²SCAN's do, so it probably exaggerates differences between layers. The slab's free faces can set its gap. The melt's height is fixed by an assumed volume for each oxide, which the added thickness mostly repeats.", "note": "This is one small glass. Its step scatters from glass to glass by 0.6 to 1.2 V, depending on the layer, so only the mean of many is a prediction. A state's shares are as our DFT code divides it among the atoms, and another division would give other shares.", "caution": "Some of these results are doubtful; see the notes after them.", "zero_of_the_shifts": "The blank only adds HfO₂ to HfO₂, which should shift nothing, yet its vacuum step lies 0.26 ± 0.05 V from that of the stack with no layer, for an unknown cause. So the zero of these shifts is unsure by about that much, and those from the blank were mostly more negative than the measured ones. This layer's mean shift is negative from the blank and positive from the stack with no layer, so the calculation doesn't show which way it moves a threshold.", "threshold_shift_of_all_cells_V": {"mean": -0.171, "standard_error": 0.075, "cells": 128, "mean_from_the_stack_with_no_layer": 0.094}, "r2SCAN": {"vacuum_step_hafnia_less_silica_eV": -0.642, "slab_gap_eV": 3.466, "highest_filled_state_shares": {"O": 0.96, "Si": 0.0, "Hf": 0.04, "In": 0.0, "Tm": 0.0}, "lowest_empty_state_shares": {"O": 0.57, "Si": 0.02, "Hf": 0.1, "In": 0.27, "Tm": 0.04}, "threshold_shift_V": -0.918, "largest_force_left_eV_per_angstrom": 0.056, "dopants": {"In": {"effective_coordination_number": 4.7, "oxygen_bond_angstrom": 2.164, "share_of_its_oxygens_on_Si": 0.1, "share_of_its_oxygens_on_Hf": 0.9}, "Tm": {"effective_coordination_number": 5.15, "oxygen_bond_angstrom": 2.208, "share_of_its_oxygens_on_Si": 0.46, "share_of_its_oxygens_on_Hf": 0.65}}, "Si_O_Si_bridges": 42, "oxygens_on_one_Si": 12, "O_O_bonds": 0}, "structure_from_the_learned_potentials": {"cell_angstrom": [10.5, 10.5, 29.0], "elements": "O O Si O O O O Si Si O O Si O O O Si O O Si Si Si O O Si O O O Si O O Si Si O O O O O Si Si O O O Si Si O O Si O O Si O O O O O O O O O Si O Si Si O O O O Si Si O O Si O Hf O Hf O Hf Hf O O Hf Hf O O O O Hf O O O O O O O Hf O Hf O Hf O Hf O O Hf O O Hf O O O Hf O Hf O O O O O Hf O O O Hf O O O O Hf Hf O Hf Hf Hf O O O Hf O O O O O Hf In O O Tm O O In Tm Tm O Tm O Tm O O O O Tm O O", "tags": "01110100010100111001001000001100110001001010111011101010000110101111011111221112112122221122211211111212211122222222111112111212122112122221122211111111111111111111", "positions_angstrom": [[2.293, 9.936, 7.134], [9.326, 2.606, 12.435], [5.614, 7.421, 12.089], [10.424, 4.536, 11.324], [10.026, 10.475, 7.34], [9.296, 6.82, 12.036], [7.614, 9.796, 6.031], [3.198, 8.731, 6.54], [0.568, 2.601, 8.607], [4.455, 0.684, 13.161], [9.346, 1.275, 5.243], [4.171, 10.333, 11.811], [1.461, 1.271, 8.615], [9.196, 4.045, 5.374], [4.658, 3.882, 12.535], [6.671, 5.895, 9.692], [9.115, 7.773, 14.489], [6.15, 9.936, 8.186], [1.002, 10.329, 8.034], [5.371, 3.313, 11.12], [3.392, 6.002, 7.416], [3.493, 7.612, 7.693], [6.874, 7.294, 13.139], [0.441, 7.893, 5.74], [5.853, 1.203, 6.225], [0.282, 7.858, 7.381], [1.754, 5.787, 7.483], [6.083, 5.442, 6.682], [8.264, 5.687, 9.968], [4.885, 0.227, 10.412], [0.398, 6.431, 8.192], [9.341, 2.633, 6.163], [5.985, 4.585, 10.328], [4.027, 2.9, 10.256], [2.081, 8.043, 5.468], [0.166, 2.857, 7.065], [4.703, 9.292, 6.058], [3.095, 4.094, 9.669], [6.062, 10.117, 6.57], [10.09, 9.16, 5.158], [2.463, 4.827, 13.532], [6.029, 2.026, 8.685], [1.488, 8.184, 16.051], [9.2, 10.286, 5.934], [0.838, 9.767, 9.618], [1.594, 3.71, 9.208], [1.077, 0.078, 11.054], [9.614, 5.577, 7.596], [1.051, 1.778, 11.27], [3.537, 5.131, 12.427], [9.803, 2.624, 9.663], [6.267, 6.156, 8.125], [4.408, 6.489, 12.582], [4.55, 5.86, 6.215], [2.573, 10.133, 11.58], [10.116, 6.56, 5.228], [7.469, 5.895, 5.908], [5.995, 3.833, 6.686], [8.076, 2.392, 7.143], [6.158, 0.505, 9.398], [7.558, 0.203, 10.074], [9.087, 5.544, 6.019], [10.354, 2.911, 11.196], [3.85, 4.76, 8.386], [10.328, 10.177, 12.029], [1.468, 6.655, 15.474], [6.118, 7.158, 10.58], [9.661, 5.873, 10.779], [6.465, 2.39, 7.168], [6.431, 2.274, 11.645], [0.246, 6.566, 9.774], [8.428, 6.767, 13.417], [4.712, 8.032, 18.798], [7.539, 1.312, 19.971], [4.662, 0.525, 21.832], [8.154, 1.787, 23.411], [6.255, 9.494, 16.569], [1.306, 5.032, 19.272], [2.359, 4.691, 15.606], [6.4, 2.938, 23.84], [7.542, 6.279, 17.195], [3.398, 9.522, 18.43], [9.9, 4.373, 22.309], [9.506, 2.0, 19.796], [4.662, 5.775, 21.826], [9.907, 0.496, 23.785], [1.151, 0.53, 21.828], [4.656, 7.034, 23.408], [8.168, 3.432, 16.093], [4.914, 4.915, 18.493], [9.91, 8.188, 23.838], [8.158, 8.503, 22.025], [4.659, 8.502, 22.02], [6.8, 9.963, 19.812], [2.587, 2.488, 15.389], [4.655, 1.787, 23.411], [5.792, 2.249, 19.772], [4.585, 6.302, 19.787], [0.098, 8.059, 16.977], [9.153, 3.021, 17.891], [1.184, 9.538, 15.137], [1.152, 1.788, 23.41], [9.015, 7.605, 19.06], [1.151, 3.254, 22.018], [1.154, 7.038, 23.405], [1.645, 6.945, 19.225], [7.651, 3.943, 18.898], [9.356, 3.28, 14.494], [6.411, 0.497, 23.783], [4.654, 3.249, 22.016], [2.904, 5.745, 23.77], [9.907, 9.625, 22.312], [8.15, 5.78, 21.828], [2.903, 4.368, 22.306], [8.152, 3.254, 22.02], [1.146, 5.778, 21.825], [5.205, 2.831, 17.05], [3.116, 4.65, 20.183], [6.549, 6.545, 19.864], [0.34, 8.447, 18.982], [2.447, 2.17, 19.572], [2.904, 8.185, 23.836], [0.405, 2.07, 17.725], [6.076, 0.97, 17.11], [10.004, 4.678, 20.267], [6.405, 5.745, 23.784], [9.964, 5.023, 17.906], [6.404, 8.187, 23.842], [4.159, 2.948, 18.885], [6.41, 9.62, 22.314], [8.162, 0.53, 21.829], [0.831, 1.037, 19.643], [8.413, 5.684, 19.455], [6.403, 4.372, 22.31], [4.256, 0.735, 18.006], [9.902, 2.939, 23.838], [2.904, 0.496, 23.778], [8.156, 7.035, 23.412], [2.903, 2.937, 23.836], [2.564, 9.601, 20.174], [10.101, 9.851, 20.171], [1.157, 8.505, 22.014], [9.901, 5.746, 23.78], [2.908, 9.621, 22.311], [1.243, 1.061, 16.129], [2.959, 5.152, 10.901], [5.03, 8.942, 12.328], [9.822, 9.817, 14.02], [8.533, 5.3, 14.114], [6.019, 1.281, 15.154], [6.18, 4.712, 16.808], [6.892, 8.294, 18.427], [8.039, 0.953, 11.846], [1.314, 10.202, 18.056], [5.962, 9.848, 14.358], [0.279, 4.257, 15.31], [4.492, 2.632, 14.504], [7.862, 1.298, 17.93], [2.877, 8.476, 16.791], [4.453, 4.681, 15.418], [2.261, 4.473, 17.609], [9.614, 6.176, 16.104], [10.015, 1.377, 14.885], [7.771, 10.21, 13.497]]}, "structure_after_r2SCAN": {"cell_angstrom": [10.5, 10.5, 29.0], "elements": "O O Si O O O O Si Si O O Si O O O Si O O Si Si Si O O Si O O O Si O O Si Si O O O O O Si Si O O O Si Si O O Si O O Si O O O O O O O O O Si O Si Si O O O O Si Si O O Si O Hf O Hf O Hf Hf O O Hf Hf O O O O Hf O O O O O O O Hf O Hf O Hf O Hf O O Hf O O Hf O O O Hf O Hf O O O O O Hf O O O Hf O O O O Hf Hf O Hf Hf Hf O O O Hf O O O O O Hf In O O Tm O O In Tm Tm O Tm O Tm O O O O Tm O O", "tags": "01110100010100111001001000001100110001001010111011101010000110101111011111221112112122221122211211111212211122222222111112111212122112122221122211111111111111111111", "positions_angstrom": [[2.293, 9.936, 7.134], [9.364, 2.655, 12.4], [5.586, 7.425, 12.061], [10.447, 4.582, 11.281], [10.026, 10.475, 7.34], [9.284, 6.883, 11.979], [7.614, 9.796, 6.031], [3.198, 8.731, 6.54], [0.568, 2.601, 8.607], [4.47, 0.699, 13.127], [9.346, 1.275, 5.243], [4.173, 10.346, 11.788], [1.461, 1.271, 8.615], [9.196, 4.045, 5.374], [4.702, 3.901, 12.492], [6.679, 5.892, 9.685], [9.088, 7.809, 14.425], [6.15, 9.936, 8.186], [1.002, 10.329, 8.034], [5.388, 3.303, 11.084], [3.392, 6.002, 7.416], [3.493, 7.612, 7.693], [6.852, 7.31, 13.1], [0.441, 7.893, 5.74], [5.853, 1.203, 6.225], [0.282, 7.858, 7.381], [1.754, 5.787, 7.483], [6.083, 5.442, 6.682], [8.27, 5.688, 9.947], [4.88, 0.237, 10.385], [0.398, 6.431, 8.192], [9.341, 2.633, 6.163], [6.005, 4.567, 10.287], [4.027, 2.891, 10.242], [2.081, 8.043, 5.468], [0.166, 2.857, 7.065], [4.703, 9.292, 6.058], [3.098, 4.088, 9.662], [6.062, 10.117, 6.57], [10.09, 9.16, 5.158], [2.438, 4.771, 13.438], [6.029, 2.026, 8.685], [1.552, 8.229, 15.907], [9.2, 10.286, 5.934], [0.844, 9.768, 9.609], [1.596, 3.711, 9.198], [1.093, 0.12, 11.03], [9.614, 5.577, 7.596], [1.099, 1.822, 11.247], [3.552, 5.124, 12.392], [9.81, 2.62, 9.67], [6.267, 6.156, 8.125], [4.388, 6.499, 12.58], [4.55, 5.86, 6.215], [2.576, 10.147, 11.553], [10.116, 6.56, 5.228], [7.469, 5.895, 5.908], [5.995, 3.833, 6.686], [8.076, 2.392, 7.143], [6.16, 0.509, 9.392], [7.569, 0.184, 10.033], [9.087, 5.544, 6.019], [10.402, 2.958, 11.181], [3.85, 4.76, 8.386], [10.32, 10.262, 11.989], [1.522, 6.696, 15.348], [6.095, 7.146, 10.558], [9.662, 5.907, 10.754], [6.465, 2.39, 7.168], [6.458, 2.261, 11.583], [0.252, 6.607, 9.762], [8.411, 6.802, 13.352], [4.734, 8.127, 18.709], [7.606, 1.435, 19.841], [4.699, 0.655, 21.698], [8.191, 1.916, 23.277], [6.3, 9.564, 16.502], [1.336, 5.157, 19.162], [2.4, 4.746, 15.52], [6.437, 3.068, 23.706], [7.585, 6.357, 17.067], [3.426, 9.605, 18.299], [9.938, 4.502, 22.174], [9.576, 2.119, 19.699], [4.699, 5.904, 21.692], [9.944, 0.626, 23.651], [1.188, 0.66, 21.693], [4.693, 7.164, 23.274], [8.207, 3.53, 16.021], [4.977, 4.984, 18.358], [9.947, 8.317, 23.704], [8.195, 8.632, 21.89], [4.696, 8.631, 21.885], [6.852, 10.09, 19.647], [2.635, 2.542, 15.32], [4.692, 1.917, 23.277], [5.828, 2.312, 19.57], [4.626, 6.376, 19.651], [0.138, 8.135, 16.803], [9.243, 3.124, 17.813], [1.274, 9.57, 14.976], [1.189, 1.917, 23.276], [9.028, 7.71, 18.905], [1.188, 3.384, 21.884], [1.191, 7.168, 23.27], [1.638, 7.075, 19.075], [7.712, 4.035, 18.809], [9.387, 3.32, 14.437], [6.448, 0.626, 23.648], [4.691, 3.378, 21.882], [2.941, 5.875, 23.636], [9.944, 9.754, 22.177], [8.187, 5.91, 21.693], [2.94, 4.498, 22.172], [8.189, 3.383, 21.886], [1.183, 5.908, 21.69], [5.25, 2.896, 16.877], [3.153, 4.779, 20.05], [6.581, 6.625, 19.735], [0.337, 8.556, 18.812], [2.507, 2.276, 19.481], [2.942, 8.314, 23.702], [0.486, 2.174, 17.633], [6.138, 1.048, 17.036], [10.044, 4.799, 20.146], [6.442, 5.875, 23.65], [10.027, 5.121, 17.805], [6.442, 8.316, 23.707], [4.181, 3.04, 18.729], [6.447, 9.75, 22.18], [8.199, 0.659, 21.695], [0.906, 1.13, 19.533], [8.448, 5.784, 19.345], [6.44, 4.501, 22.176], [4.27, 0.813, 17.844], [9.939, 3.068, 23.704], [2.942, 0.625, 23.644], [8.193, 7.164, 23.278], [2.94, 3.066, 23.702], [2.591, 9.773, 20.035], [10.142, 9.96, 20.028], [1.194, 8.634, 21.88], [9.938, 5.876, 23.646], [2.945, 9.75, 22.177], [1.295, 1.12, 16.044], [2.99, 5.171, 10.862], [5.013, 8.947, 12.283], [9.841, 9.841, 14.0], [8.535, 5.329, 14.016], [6.099, 1.302, 15.074], [6.244, 4.78, 16.681], [6.909, 8.369, 18.309], [8.124, 0.96, 11.777], [1.35, 10.284, 17.906], [5.988, 9.862, 14.305], [0.297, 4.3, 15.245], [4.557, 2.669, 14.476], [7.946, 1.405, 17.806], [2.931, 8.521, 16.667], [4.464, 4.761, 15.3], [2.318, 4.552, 17.519], [9.642, 6.223, 15.997], [10.033, 1.41, 14.852], [7.798, 10.229, 13.425]]}, "notes_on_the_results": {"known_limit": "Where our DFT code holds a lanthanide's 4f shell in the core, it uses pslibrary's PAW files with an added f projector. That projector was set by agreement with VASP, so a repeat in VASP isn't wholly independent. "}, "run_times": ["melt and quench of 2 cells with the learned potential PET-MAD, 64 runs (164 atoms): 2,062 to 6,628 s each on 4 vCPUs (AMD EPYC, Intel Xeon).", "r²SCAN relaxation in our DFT code, 128 runs (164 atoms): 166 to 1,168 s each on 16 vCPUs (AMD EPYC, Intel Xeon).", "HSE06 single point in our DFT code, 4 runs (164 atoms): 522 to 1,091 s each on 16 vCPUs (AMD EPYC, Intel Xeon)."]}